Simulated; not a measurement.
{"material": "amorphous SiO₂/largely crystalline HfO₂ with an oxide layer of 75% Sr and 25% Ti", "family": "dipole layers between amorphous silica and largely crystalline hafnia", "design": {"dopant": "Ti", "codopant": "Sr", "share": 75}, "added_cations_1e14_per_cm2": {"Sr": 5.44, "Ti": 1.81}, "method": "Learned potentials made this structure. NEP89 quenched the two films, and PET-MAD relaxed them, and then, with every mass set to 25 u, melted the middle of the stack at 5000 K, held it at 3200 K for 4.5 ps, cooled it to 1400 K in 9 ps and then to 100 K, and relaxed it. r²SCAN at 500 eV (PAW, Γ point, dipole correction) then relaxed it for up to 12 steps, towards 0.12 eV/Å. Atoms tagged 0 stayed where the potentials put them, and those tagged 2 moved as one body. The undoped stacks' and crystalline oxides' values were calculated beforehand in the DFT code, with the same PAW files. A threshold shift is the vacuum step of a blank, which is the same stack with a layer of HfO₂, less this stack's.", "check_against_measurements": "This method missed its check: for six elements, differences between mean shifts were 0.32 V off, where 0.25 was allowed and predicting no change gives 0.44. That supports a large change's direction, and not its size. The other quantities are unchecked. Measured with Sr alone, in other stacks: the most negative of five caps of unknown dose (Kirsch et al., Applied Physics Letters, 2008), whose shifts were 0.25 to 0.6 V in size (Sivasubramani et al., VLSI Symposium 2007). Measured with Ti alone, in other stacks: about +0.25 V for 1 nm of its oxide (Maeng et al., Applied Physics Letters 96, 082905, 2010).", "limits": "There is no silicon channel, gate metal or fixed charge, and the layer was put at the interface by hand. The potentials have no explicit long-range electrostatics. PET-MAD's energies favour large dipoles more than r²SCAN's do, so it probably exaggerates differences between layers. The slab's free faces can set its gap. The melt's height is fixed by an assumed volume for each oxide, which the added thickness mostly repeats.", "note": "This is one small glass. Its step scatters from glass to glass by 0.6 to 1.2 V, depending on the layer, so only the mean of many is a prediction. A state's shares are as the DFT code divides it among the atoms, and another division would give other shares.", "zero_of_the_shifts": "The blank only adds HfO₂ to HfO₂, which should shift nothing, yet its vacuum step lies 0.26 ± 0.05 V from that of the stack with no layer, for an unknown cause. So the zero of these shifts is unsure by about that much, and those from the blank were mostly more negative than the measured ones.", "threshold_shift_of_all_cells_V": {"mean": -0.927, "standard_error": 0.08, "cells": 128, "mean_from_the_stack_with_no_layer": -0.662}, "r2SCAN": {"vacuum_step_hafnia_less_silica_eV": -0.911, "slab_gap_eV": 3.497, "highest_filled_state_shares": {"Si": 0.0, "O": 0.95, "Hf": 0.04, "Sr": 0.0, "Ti": 0.0}, "lowest_empty_state_shares": {"Si": 0.02, "O": 0.23, "Hf": 0.0, "Sr": 0.01, "Ti": 0.74}, "threshold_shift_V": -0.482, "largest_force_left_eV_per_angstrom": 0.513, "dopants": {"Sr": {"effective_coordination_number": 5.01, "oxygen_bond_angstrom": 2.512, "share_of_its_oxygens_on_Si": 0.48, "share_of_its_oxygens_on_Hf": 0.48}, "Ti": {"effective_coordination_number": 4.4, "oxygen_bond_angstrom": 1.87, "share_of_its_oxygens_on_Si": 0.3, "share_of_its_oxygens_on_Hf": 0.5}}, "Si_O_Si_bridges": 45, "oxygens_on_one_Si": 7, "O_O_bonds": 0}, "structure_from_the_learned_potentials": {"cell_angstrom": [10.5, 10.5, 29.0], "elements": "Si O O O O O O O O O Si Si O Si O O O O O Si O O Si Si Si O O Si O O O O O Si Si Si Si O O O Si O Si O O Si O Si O O O O O O O Si Si O O Si O Si Si O O Si O O O O O Si Hf Hf O Hf Hf O O O Hf O Hf O O O O O O O O O O O Hf Hf O O O O O O O O O O O Hf O O O Hf O Hf Hf O Hf O O Hf O Hf Hf O O Hf O O Hf O O Hf Hf O Hf O O O Hf O Hf O O Hf O Sr Sr Ti O Sr Sr O O Ti O O Sr O O Sr O O", "tags": "010010000000111110100001100110100011110101010110101010110010011000011110111212122212222222211122112221121221121212111212122211122111212111121221111111111111111111", "positions_angstrom": [[1.001, 0.464, 6.228], [10.486, 1.132, 10.183], [0.733, 9.462, 5.602], [10.414, 1.648, 5.887], [2.618, 8.789, 11.681], [9.079, 9.995, 8.566], [3.467, 5.588, 7.441], [7.79, 6.24, 5.24], [2.524, 7.428, 5.615], [0.857, 7.606, 7.553], [3.625, 1.691, 6.692], [9.263, 5.832, 5.823], [6.255, 1.61, 12.233], [4.058, 9.531, 11.77], [2.571, 9.714, 15.295], [7.577, 3.81, 12.294], [6.934, 6.565, 11.781], [1.061, 4.887, 7.79], [0.39, 10.192, 12.386], [0.24, 6.236, 8.183], [2.949, 3.075, 7.179], [9.174, 3.035, 7.92], [0.988, 7.881, 5.951], [7.439, 5.065, 11.204], [4.438, 3.652, 10.49], [4.939, 6.402, 5.292], [7.831, 2.153, 5.862], [10.396, 1.159, 11.807], [0.158, 6.351, 9.766], [4.55, 7.909, 7.373], [4.884, 2.241, 9.813], [6.599, 3.22, 7.92], [0.977, 0.293, 7.834], [2.572, 4.368, 8.053], [7.584, 2.273, 11.706], [0.061, 10.411, 9.101], [0.03, 6.121, 11.352], [7.415, 8.936, 10.432], [10.41, 6.859, 5.231], [5.318, 8.508, 12.006], [3.802, 6.824, 6.408], [7.848, 2.295, 10.106], [9.294, 2.764, 6.296], [8.017, 4.804, 9.675], [5.089, 1.95, 6.024], [6.325, 7.81, 10.954], [3.159, 4.192, 9.568], [7.906, 3.385, 8.897], [3.704, 3.426, 11.963], [3.947, 0.714, 7.926], [4.085, 10.362, 13.141], [9.305, 6.053, 7.447], [0.239, 7.615, 12.044], [6.349, 5.993, 7.402], [2.189, 3.89, 14.37], [3.987, 10.276, 14.833], [7.565, 9.588, 8.896], [6.233, 4.165, 5.466], [0.696, 9.193, 9.958], [6.339, 5.727, 5.796], [6.504, 0.295, 8.67], [4.97, 0.757, 9.196], [1.016, 8.937, 11.523], [2.498, 0.951, 5.781], [7.126, 8.416, 7.877], [6.422, 2.822, 6.333], [9.533, 4.225, 5.571], [9.091, 5.622, 11.812], [5.558, 7.235, 9.669], [5.138, 9.138, 15.336], [4.393, 10.262, 10.361], [5.906, 7.376, 8.108], [1.75, 1.976, 19.683], [8.884, 0.184, 19.117], [5.298, 8.557, 18.26], [8.793, 7.034, 23.341], [5.081, 7.218, 19.708], [1.79, 8.288, 21.756], [4.405, 1.756, 19.334], [1.793, 0.313, 21.951], [3.542, 9.7, 22.24], [5.292, 8.288, 21.758], [8.883, 3.371, 19.581], [0.046, 5.884, 23.764], [3.542, 3.077, 23.711], [8.793, 5.561, 21.954], [0.042, 8.324, 23.713], [5.291, 3.037, 21.755], [7.038, 3.076, 23.71], [7.042, 8.326, 23.716], [3.544, 0.637, 23.765], [0.093, 7.582, 15.387], [3.745, 9.477, 20.126], [1.325, 5.712, 17.313], [3.543, 4.449, 22.24], [0.042, 9.698, 22.242], [10.295, 9.454, 20.123], [7.073, 4.161, 20.152], [0.043, 3.075, 23.709], [7.042, 0.636, 23.769], [1.793, 3.038, 21.755], [7.135, 9.812, 20.117], [9.106, 0.73, 17.226], [3.543, 5.886, 23.767], [2.986, 7.036, 19.24], [8.792, 8.288, 21.758], [5.294, 0.312, 21.95], [10.24, 6.939, 17.175], [1.752, 3.35, 18.33], [5.291, 5.563, 21.951], [0.122, 4.356, 20.17], [7.042, 9.699, 22.244], [0.821, 2.291, 12.44], [1.794, 7.033, 23.338], [5.405, 0.003, 19.256], [1.864, 0.263, 18.863], [7.371, 5.176, 17.347], [8.792, 0.312, 21.955], [6.448, 0.215, 17.479], [5.293, 1.784, 23.338], [8.736, 3.375, 17.55], [8.792, 1.784, 23.34], [5.292, 7.034, 23.34], [7.041, 5.887, 23.764], [1.14, 8.524, 17.584], [1.711, 8.795, 19.464], [7.596, 1.734, 19.304], [0.043, 0.636, 23.765], [1.794, 1.785, 23.338], [8.629, 8.486, 18.07], [0.353, 6.964, 19.527], [1.734, 5.331, 19.268], [7.041, 4.45, 22.24], [6.643, 6.747, 16.325], [0.044, 4.449, 22.239], [4.555, 1.207, 15.199], [3.488, 4.414, 20.112], [8.738, 5.766, 18.675], [8.801, 7.482, 19.838], [1.795, 5.563, 21.948], [6.755, 8.732, 16.613], [3.538, 8.327, 23.71], [8.792, 3.038, 21.756], [5.284, 3.605, 19.376], [7.381, 2.017, 15.282], [3.108, 7.639, 16.478], [8.704, 6.878, 14.115], [7.494, 1.881, 17.004], [5.74, 4.564, 10.75], [0.434, 3.718, 16.257], [0.165, 9.895, 15.699], [1.2, 5.179, 11.924], [8.067, 9.04, 15.18], [1.982, 3.713, 12.671], [5.426, 5.576, 18.576], [6.191, 3.391, 17.484], [6.816, 0.02, 13.827], [6.965, 7.02, 20.211], [9.034, 5.537, 16.104], [5.201, 3.014, 13.992], [8.85, 1.366, 12.308], [10.215, 1.719, 19.708]]}, "structure_after_r2SCAN": {"cell_angstrom": [10.5, 10.5, 29.0], "elements": "Si O O O O O O O O O Si Si O Si O O O O O Si O O Si Si Si O O Si O O O O O Si Si Si Si O O O Si O Si O O Si O Si O O O O O O O Si Si O O Si O Si Si O O Si O O O O O Si Hf Hf O Hf Hf O O O Hf O Hf O O O O O O O O O O O Hf Hf O O O O O O O O O O O Hf O O O Hf O Hf Hf O Hf O O Hf O Hf Hf O O Hf O O Hf O O Hf Hf O Hf O O O Hf O Hf O O Hf O Sr Sr Ti O Sr Sr O O Ti O O Sr O O Sr O O", "tags": "010010000000111110100001100110100011110101010110101010110010011000011110111212122212222222211122112221121221121212111212122211122111212111121221111111111111111111", "positions_angstrom": [[1.001, 0.464, 6.228], [10.536, 1.164, 10.187], [0.733, 9.462, 5.602], [10.414, 1.648, 5.887], [2.628, 8.804, 11.624], [9.079, 9.995, 8.566], [3.467, 5.588, 7.441], [7.79, 6.24, 5.24], [2.524, 7.428, 5.615], [0.857, 7.606, 7.553], [3.625, 1.691, 6.692], [9.263, 5.832, 5.823], [6.295, 1.497, 12.199], [4.067, 9.529, 11.724], [2.554, 8.846, 14.646], [7.549, 3.815, 12.272], [6.976, 6.541, 11.72], [1.061, 4.887, 7.79], [0.413, 10.206, 12.376], [0.24, 6.236, 8.183], [2.949, 3.075, 7.179], [9.174, 3.035, 7.92], [0.988, 7.881, 5.951], [7.395, 5.022, 11.14], [4.443, 3.627, 10.482], [4.939, 6.402, 5.292], [7.831, 2.153, 5.862], [10.449, 1.192, 11.816], [0.2, 6.378, 9.754], [4.55, 7.909, 7.373], [4.9, 2.231, 9.799], [6.599, 3.22, 7.92], [0.977, 0.293, 7.834], [2.572, 4.368, 8.053], [7.581, 2.264, 11.728], [0.061, 10.433, 9.106], [0.057, 6.135, 11.334], [7.39, 8.935, 10.437], [10.41, 6.859, 5.231], [5.283, 8.444, 11.96], [3.802, 6.824, 6.408], [7.858, 2.317, 10.119], [9.294, 2.764, 6.296], [7.983, 4.825, 9.616], [5.089, 1.95, 6.024], [6.314, 7.77, 10.923], [3.157, 4.176, 9.569], [7.906, 3.385, 8.897], [3.734, 3.344, 11.949], [3.947, 0.714, 7.926], [4.153, 10.403, 13.076], [9.305, 6.053, 7.447], [0.251, 7.627, 12.016], [6.349, 5.993, 7.402], [2.341, 4.039, 14.308], [3.834, 9.788, 14.689], [7.565, 9.588, 8.896], [6.233, 4.165, 5.466], [0.689, 9.209, 9.946], [6.339, 5.727, 5.796], [6.504, 0.295, 8.67], [4.98, 0.756, 9.182], [1.026, 8.945, 11.502], [2.498, 0.951, 5.781], [7.126, 8.416, 7.877], [6.422, 2.822, 6.333], [9.533, 4.225, 5.571], [9.142, 5.531, 11.713], [5.54, 7.206, 9.652], [5.217, 8.897, 14.979], [4.42, 10.236, 10.32], [5.906, 7.376, 8.108], [1.781, 1.281, 19.278], [8.911, -0.456, 18.719], [5.372, 7.95, 17.91], [8.784, 6.375, 22.939], [5.033, 6.588, 19.288], [1.78, 7.629, 21.355], [4.37, 1.098, 18.969], [1.783, -0.346, 21.55], [3.533, 9.041, 21.838], [5.282, 7.629, 21.357], [8.871, 2.716, 19.212], [0.036, 5.225, 23.363], [3.533, 2.418, 23.31], [8.783, 4.902, 21.553], [0.033, 7.665, 23.312], [5.281, 2.378, 21.353], [7.029, 2.417, 23.309], [7.032, 7.667, 23.314], [3.534, -0.022, 23.363], [0.115, 6.837, 15.055], [3.736, 8.808, 19.721], [1.197, 4.993, 16.979], [3.533, 3.79, 21.838], [0.033, 9.04, 21.841], [10.294, 8.809, 19.717], [7.047, 3.514, 19.731], [0.034, 2.416, 23.308], [7.032, -0.022, 23.368], [1.783, 2.38, 21.354], [7.17, 9.149, 19.732], [9.129, 0.161, 16.832], [3.534, 5.227, 23.366], [2.951, 6.328, 18.93], [8.782, 7.629, 21.357], [5.285, -0.347, 21.549], [10.138, 6.25, 16.885], [1.745, 2.675, 17.95], [5.282, 4.904, 21.55], [0.086, 3.725, 19.776], [7.032, 9.04, 21.843], [0.883, 2.299, 12.511], [1.784, 6.374, 22.937], [5.399, -0.652, 18.917], [1.832, -0.417, 18.431], [7.279, 4.562, 17.008], [8.782, -0.347, 21.554], [6.477, -0.388, 17.182], [5.284, 1.125, 22.937], [8.662, 2.77, 17.195], [8.783, 1.125, 22.938], [5.282, 6.375, 22.939], [7.031, 5.228, 23.363], [1.164, 7.792, 17.147], [1.717, 8.103, 19.006], [7.606, 1.086, 18.922], [0.034, -0.023, 23.364], [1.784, 1.126, 22.937], [8.637, 7.902, 17.663], [0.291, 6.326, 19.108], [1.704, 4.665, 18.908], [7.031, 3.79, 21.838], [6.672, 6.183, 15.927], [0.034, 3.79, 21.838], [3.716, 0.663, 15.457], [3.471, 3.74, 19.722], [8.676, 5.19, 18.284], [8.718, 6.896, 19.448], [1.786, 4.904, 21.547], [6.692, 8.201, 16.223], [3.529, 7.668, 23.309], [8.782, 2.379, 21.355], [5.239, 2.956, 18.994], [7.134, 1.33, 14.985], [2.472, 6.529, 15.393], [8.485, 6.272, 13.991], [7.469, 1.247, 16.696], [5.723, 4.574, 10.705], [0.394, 3.005, 15.926], [0.19, 9.22, 15.393], [1.277, 5.228, 11.887], [8.076, 8.518, 14.836], [2.049, 3.761, 12.627], [5.394, 4.934, 18.16], [6.115, 2.747, 17.084], [7.034, -0.444, 13.37], [6.914, 6.354, 19.833], [8.99, 4.855, 15.788], [4.886, 2.259, 14.197], [8.906, 1.411, 12.3], [10.22, 1.08, 19.317]]}, "run_times": ["melt and quench of 2 cells with the learned potential PET-MAD, 64 runs (162 atoms): 2,042 to 5,028 s each on 4 vCPUs (AMD EPYC, Intel Xeon).", "r²SCAN relaxation, 128 runs (162 atoms): 118 to 1,230 s each on 16 vCPUs (AMD EPYC, Intel Xeon).", "HSE06 single point, 4 runs (162 atoms): 370 to 527 s each on 16 vCPUs (AMD EPYC)."]}